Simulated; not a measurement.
{"formula": "Zn3Ga2Al3", "space_group": "Immm", "property": "Bader charges", "method": {"name": "r²SCAN, with Bader's analysis of the density", "program": "our DFT code", "known_error": "In our tests on over 100 crystals, our DFT code's and VASP's mean charges of an element differed by 0.01 e in the median, and by about 0.3 e at most, in perchlorates, where our DFT code's match a calculation with all the electrons."}, "notes": ["Sites are numbered by element in the order of the structure's list, and are given only where an element's atoms differ by 0.05 e or more.", "A Bader charge is not an oxidation state: in a salt it's usually smaller, and in an alloy it also counts how the atoms share the space.", "Our own script averages the atoms' charges, and gives any maximum of the density on a bond between two like atoms of a non-metal or metalloid to those atoms.", "Electrons between the atoms, as in an electride, count as an atom's unless the density has a maximum there."], "structure": {"cell": {"a": 3.962, "b": 4.02, "c": 15.866}, "sites": [["Zn", "2a", 0, 0, 0], ["Zn", "4j", 0.5, 0, 0.3811], ["Ga", "4i", 0, 0, 0.2506], ["Al", "2c", 0.5, 0.5, 0], ["Al", "4j", 0.5, 0, 0.124]], "relaxed_in": "r²SCAN", "starting_structure": "a calculated one from the Alexandria database"}, "values": {"mean_charges_e": {"Zn": -0.32, "Ga": -0.34, "Al": 0.55}, "charges_of_unlike_sites_e": {"Zn1": -0.38, "Zn2": -0.29, "Al1": 0.46, "Al2": 0.59}, "mean_basin_volumes_Å3": {"Zn": 16.3, "Ga": 18.1, "Al": 13.8}}, "ground_state": {"method": "r²SCAN", "program": "our DFT code", "energy_above_hull_meV_per_atom": 74, "magnetic_order": "none"}, "notes_on_the_results": {"notes": ["The remaining notes are on the crystal's structure and ground state.", "The crystal's relaxation began in space group C2/m with 8 atoms in the primitive cell, and ended within 0.03 Å of the higher symmetry of space group Immm."]}, "run_times": {"this_property": ["Our DFT code, r²SCAN single point with Bader charges (8 atoms, 720 k-points): 26 s on 16 vCPUs (Intel Xeon)."]}}